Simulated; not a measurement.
{"formula": "BaSe", "space_group": "Fm-3m", "property": "point defect", "of": {"defect": "N on Se's site"}, "method": {"name": "r²SCAN+rVV10 supercell at one k-point, searched from several starting structures in PBEsol, corrected for its size, and set against HSE06's band edges", "program": "VASP 6.6.1, with our DFT code for the band edges and the permittivity, our DFT code for the search for higher spins, and pydefect 0.10.1 for the correction", "known_error": "Twenty-four acceptors' levels were 0.26 eV from measured ones on average, and mostly too deep; formation energies were 0.5 eV off for Schottky and Frenkel pairs, nearly all in halides, and a like calculation of neutral oxygen vacancies was 0.8 eV off."}, "notes": ["Charges from +3 to −1 were calculated, in a supercell of 54 atoms whose images lie 14.0 Å apart. There, at one mean-value k-point, away from Γ, VASP relaxed 19 defect structures with PBEsol, and then, with r²SCAN+rVV10, the best at each charge that the defect held. A relaxation stops, often at its first step in the second functional, once it is predicted to gain under 4 meV more in the first or 8 meV in the second, and that gain is counted. One that runs out of steps may have up to 50 meV left. The size correction (after Kumagai and Oba) uses a static permittivity of 11.9.", "N₂ is taken as no richer than at 1000 K and 1 bar, and all else is at 0 K.", "The remaining notes are on the crystal's structure and ground state.", "The gap in r²SCAN+rVV10 is typically 20 to 30% too narrow, by our tests."], "caution": "Some of these results are doubtful; see the notes after them.", "structure": {"cell": {"a": 6.609}, "sites": [["Ba", "4a", 0, 0, 0], ["Se", "4b", 0.5, 0.5, 0.5]], "relaxed_in": "r²SCAN+rVV10", "starting_structure": "a measured one from the Crystallography Open Database"}, "values": {"host_band_gap_eV": 2.81, "stable_charges": null, "transition_levels": [{"charges": "+3/+2", "above_valence_band_eV": 0.19, "below_conduction_band_eV": 2.61}, {"charges": "+2/+1", "above_valence_band_eV": null, "below_conduction_band_eV": null}, {"charges": "+1/0", "above_valence_band_eV": null, "below_conduction_band_eV": null}, {"charges": "0/-1", "above_valence_band_eV": 1.74, "below_conduction_band_eV": 1.07}], "formation_energy_with_fermi_level_at_valence_band_top_eV": {"+3": 0.32, "+2": 0.51, "+1": null, "0": 1.81, "-1": 3.55}, "formation_energy_with_fermi_level_in_mid_gap_eV": 1.81, "growth_for_these_energies": {"favours_the_defect": "most", "chemical_potentials_from_elements_at_0_K_eV": {"N": -1.03, "Se": -4.33}, "in_equilibrium_with": ["N₂ gas at 1000 K and 1 bar", "solid Ba₁₂N₇ from our own calculations"]}, "unpaired_electrons": {"+3": 2, "+2": 1, "+1": 0, "0": 1, "-1": 0}, "capture_of_a_carrier": {"charge_before": -1, "captures": "hole", "zero_phonon_line_eV": 1.74, "relaxation_energy_eV": 0.64, "mean_phonon_energy_meV": 14, "huang_rhys_factor": 46.2, "classical_barrier_to_nonradiative_capture_eV": 0.48, "emission_peak_if_radiative_eV": 1.1, "emission_width_at_300_K_eV": 0.43}}, "ground_state": {"method": "r²SCAN+rVV10", "program": "our DFT code", "energy_above_hull_meV_per_atom": 0, "magnetic_order": "none"}, "notes_on_the_results": {"notes": ["Aligned by the mean electrostatic potential, HSE06's valence-band top lies 0.32 eV below r²SCAN+rVV10's, and its conduction-band bottom 0.26 eV above r²SCAN+rVV10's, whose gap is 2.23 eV with the supercell's settings. Unless it is said below, a deep level stays put while those edges move, so its depth changes by that edge's shift.", "At a charge of −1, it has 6 Ba at 2.94 to 3.01 Å, where Se had 6 Ba at 3.30 Å. At a charge of 0, with one unpaired electron and 89% of the atoms' spin on one N, it has 6 Ba at 2.96 to 3.28 Å, where Se had 6 Ba at 3.30 Å. At a charge of +2, with one unpaired electron and 73% of the atoms' spin on one N, it has 1 Se at 1.84 Å and 2 Ba at 2.66 to 2.71 Å, where Se had 6 Ba at 3.30 Å (of which 4 Ba are now 4.12 to 6.17 Å away), and lies 3.2 Å off the site. At a charge of +3, with two unpaired electrons and 64% of the atoms' spin on one N, it has 1 Se at 1.76 Å and 2 Ba at 2.75 Å, where Se had 6 Ba at 3.30 Å (of which 4 Ba are now 4.43 to 6.15 Å away), and lies 3.2 Å off the site.", "Where a closed shell's last filled and first empty orbitals lay close in energy and were at least partly localised, our DFT code relaxed it in r²SCAN+rVV10 both without spin and as a triplet. For the charge of +3, where they lay 0.04 eV apart, the triplet was then relaxed in VASP too, and there it lies 0.61 eV lower than the closed shell, and so takes its place. No state with opposed spins and no net moment was sought.", "At a charge of −1 the defect can capture a hole from the valence-band top, which frees 1.74 eV. The atoms then move, by 4.9 amu^½ Å in mass-weighted distance, and give 0.64 eV to phonons, so the emission peaks at 1.10 eV. Of that relaxation, 0.21 eV is the correction for the cell's size, mostly for the ions' polarisation beyond it. The motion and its forces are only those within the cell. By the forces that set off that motion, the phonons' mean energy is 14 meV, and so the Huang–Rhys factor is 46. That makes the band 0.22 eV wide at half its height in the cold, and 0.43 eV at 300 K. The two states' parabolas cross 0.48 eV up, which is the classical barrier to capture without light. Any error in HSE06's gap passes into these energies. Stiff modes rule the phonons' mean energy, so the Huang–Rhys factor is a lower bound. In our tests in GaN, this method's emission peaks were 0.15 to 0.9 eV too low.", "That near the valence-band top, and at so high a charge, (+3/+2) may not lie in the gap at all, given the error of the correction for the cell's size.", "The closed shell at a charge of +1 came out unstable beside a stable open one, from whose structure it wasn't started. So a lower form or spin of it may have been missed, and its energy and levels aren't settled.", "These numbers aren't settled, and are only for information. The charges that came out stable are +3, +2, 0 and −1. With the Fermi level at the valence-band top, the formation energy came out at 1.47 eV at a charge of +1. Counted from the valence-band top, the runs put the level (+2/0) at 0.65 eV.", "The level (+3/+2) lies inside r²SCAN's own valence band, and would leave the gap if it moved with that edge to HSE06's. Its structure at a charge of +1 isn't described here, and may differ by bonds that are broken or made. Each charge's spin was chosen at a k-point that splits degenerate levels, and in PBEsol unless another came close there or a triplet was run as above, so a higher one may be the true one. At a charge of +2 and +3 it has moved so far that it is really an interstitial beside a vacancy. Only the nearest neighbours are listed, so longer bonds may be left out. HSE06 often makes so wide a gap too narrow, by a few tenths of an eV or, in the widest, by over 2 eV, so levels may lie further from one edge or both than is given, and one just inside the true gap may be missed. The edges' error also passes into the formation energies of charged states, and of those with a shallow or localised carrier."]}, "run_times": {"this_property": ["Our DFT code, r²SCAN single point, 2 runs (2 atoms): 5 s (5×5×5 k-mesh) and 5 s (8×8×8 k-mesh) on 4 vCPUs (AMD EPYC).", "Our DFT code, r²SCAN single point with band energies, 4 runs (2 atoms): from 4 s (5×5×5 k-mesh, bands at 11 k-points) to 6 s (5×5×5 k-mesh, bands at 47 k-points) on 4 vCPUs (AMD EPYC), summing to 20 s.", "Our DFT code, HSE06 single point with band energies (2 atoms, 5×5×5 k-mesh, bands at 2 k-points): 10 s on 16 vCPUs (AMD EPYC).", "Our DFT code, r²SCAN DFPT Γ-point phonons, permittivity and Born charges with their ground state (2 atoms, 6×6×6 k-mesh, further k-points of its own for the field's response): 13 s on 4 vCPUs (AMD EPYC).", "pydefect, finite-size charge corrections, 23 runs: 2 to 3 s each on 4 vCPUs, summing to 57 s.", "Our DFT code, r²SCAN+rVV10 relaxation of a supercell's atoms, to compare its spins, 2 runs (54 atoms, 1 k-point, 3 steps): 1.9 min and 4.3 min (spin-polarised) on 4 vCPUs (Intel Xeon).", "Its runs, timed or not, include those on the perfect crystal, and any on an element, but not those behind its hull of competing phases."]}}